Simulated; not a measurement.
{"formula": "Hf2CrNi9", "space_group": "P4/mmm", "property": "relaxed structure and formation energy", "method": {"name": "r²SCAN", "program": "dft", "known_error": "On magnetic metals in our tests, it missed measured formation enthalpies by 0.08 eV per atom and volumes by 2% on average. Its competing phases and elements may have used any of our builds. Put on one zero, their energies agreed within 0.13 meV per atom in nine of ten, but about one magnetic run in fifty ended in another state."}, "notes": ["A learned potential took the relaxation's first steps, and DFT finished it. No distortion of lower symmetry was looked for, except any that an order of spins or orbitals brings, so the crystal may be unstable against one.", "The values with spin–orbit coupling rest on a further run, with no atom moved and the spins started along c. All the others leave it out.", "The hull is built from a list of measured and predicted phases of these elements, in the same method. Most of those were relaxed by a learned potential and then loosely by DFT, which in a few left the potential's cell as it was.", "In our tests the cohesive energies of 22 transition metals missed by 0.4 eV per atom on average, and a compound carries its elements' errors in proportion.", "The states at the Fermi level are averaged over about 0.1 eV.", "A label such as Ni1 counts that element's sites, in the structure's order.", "Our list of phases has no other structure of this formula, so none was compared.", "r²SCAN puts the magnetic metals Cr, Fe and Co too low in energy beside many of their compounds, so one that has been made can seem unstable, most of all where that element is among its competing phases. In our tests, the formation energies of CoSb, Co₂P, Zr₂Co, HfCo₂, FeGe, FeSi and Cr₃Si lay about 0.1 to 0.2 eV per atom above measured ones, but those of Pt's alloys with Cr or Fe (CrPt₃, FePt, FePt₃ and Fe₃Pt) lay about as far below.", "r²SCAN can give a metal moments that are too large, or that the real one lacks, and can choose the wrong order."], "structure": {"cell": {"a": 3.652, "c": 10.87}, "sites": [["Hf", "2g", 0, 0, 0.3274], ["Cr", "1a", 0, 0, 0], ["Ni", "1c", 0.5, 0.5, 0], ["Ni", "2e", 0, 0.5, 0.5], ["Ni", "2h", 0.5, 0.5, 0.3294], ["Ni", "4i", 0, 0.5, 0.1568]], "relaxed_in": "r²SCAN", "before_relaxation": {"source": "a calculated one from the Alexandria database", "space_group": "P4/mmm", "cell": {"a": 3.685, "c": 10.965}, "sites": [["Hf", "2g", 0, 0, 0.3271], ["Cr", "1a", 0, 0, 0], ["Ni", "1c", 0.5, 0.5, 0], ["Ni", "2e", 0, 0.5, 0.5], ["Ni", "2h", 0.5, 0.5, 0.3293], ["Ni", "4i", 0, 0.5, 0.157]]}}, "values": {"formation_energy_eV_per_atom": -0.287, "energy_above_hull_meV_per_atom": 47, "cohesive_energy_eV_per_atom": 5.13, "band_gap_eV": 0.0, "states_at_fermi_level_per_eV_per_atom": 0.63, "unenhanced_sommerfeld_coefficient_mJ_per_K2_per_mol_of_atoms": 1.48, "density_g_per_cm3": 10.74, "volume_Å3_per_atom": 12.08, "magnetic_order": "ferromagnetic", "kind_of_order_is_decided_in_this_method": true, "net_moment_μB_per_formula_unit": 2.48, "formation_energy_with_spin_orbit_eV_per_atom": -0.292, "band_gap_with_spin_orbit_eV": 0.0, "states_at_fermi_level_with_spin_orbit_per_eV_per_atom": 0.59, "dimensions_of_bonding": 3, "is_polar": false, "nearest_neighbours_Å": {"Cr–Ni": 2.5, "Ni–Ni": 2.5, "Hf–Ni": 2.58}, "neighbours": {"Hf": "12 Ni (4 at 2.58, 4 at 2.60 and 4 at 2.62 Å) [cuboctahedron]", "Cr": "12 Ni (8 at 2.50 and 4 at 2.58 Å) [cuboctahedron]", "Ni1": "8 Ni at 2.50 Å and 4 Cr at 2.58 Å [cuboctahedron]", "Ni2": "8 Ni (4 at 2.58 and 4 at 2.60 Å) and 4 Hf at 2.62 Å [cuboctahedron]", "Ni3": "4 Hf at 2.58 Å and 8 Ni (4 at 2.60 and 4 at 2.62 Å) [cuboctahedron]", "Ni4": "2 Cr at 2.50 Å, 8 Ni (2 at 2.50, 4 at 2.58 and 2 at 2.62 Å) and 2 Hf at 2.60 Å [cuboctahedron]"}, "shortest_distances_of_other_pairs_Å": {"Hf–Cr": 3.56, "Hf–Hf": 3.65, "Cr–Cr": 3.65}, "lowest_mixture_of_other_formulas": [{"formula": "HfNi3", "space_group": "P6_3/mmc", "share_of_atoms": 0.667, "formation_energy_eV_per_atom": -0.501}, {"formula": "Ni", "share_of_atoms": 0.25}, {"formula": "Cr", "share_of_atoms": 0.083}], "energy_above_that_mixture_meV_per_atom": 47}, "notes_on_the_results": {"notes": ["The formation energy is relative to hcp Hf, antiferromagnetic bcc Cr and ferromagnetic fcc Ni."]}, "run_times": {"relaxation_and_ground_state": ["The learned potential PET-OMat, first guess at the structure, which DFT may not use (12 atoms): 11 s on 4 vCPUs (AMD EPYC).", "r²SCAN single point, 5 runs (12 atoms): from 10 s (324 k-points, light settings) to 31 s (400 k-points, spin-polarised, light settings) on 4 vCPUs, summing to 1.9 min.", "r²SCAN single point, 10 runs (spin-polarised): from 13 s (12 atoms, 588 k-points) to 3.8 min (48 atoms, 256 k-points) on 16 vCPUs, summing to 9.3 min.", "r²SCAN relaxation, 2 runs (spin-polarised, 4 steps): 16 s (12 atoms, 256 k-points) and 2.1 min (48 atoms, 72 k-points) on 16 vCPUs (AMD EPYC).", "r²SCAN single point with band energies (12 atoms, 1,024 k-points, bands at 156 k-points, spin-polarised): 34 s on 16 vCPUs (AMD EPYC).", "r²SCAN single point with density of states (12 atoms, 128 k-points, 1,024-point k-mesh for the density of states, spin-polarised): 16 s on 16 vCPUs (AMD EPYC).", "r²SCAN+SOC single point with density of states (12 atoms, 128 k-points, 1,024-point k-mesh for the density of states): 40 s on 16 vCPUs (AMD EPYC).", "Together these used 3.6 vCPU-hours."]}}